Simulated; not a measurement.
{"formula": "AcSCl", "space_group": "P2_1/c", "property": "electric field gradients and quadrupole couplings", "method": {"name": "r²SCAN+rVV10", "program": "dft", "known_error": "In our tests on 74 crystals, 83 quadrupole couplings of various elements lay typically 10% from the measured ones, and within 25% four times in five, though small ones can be far off."}, "notes": ["The gradients are for atoms at rest. Vzz is the tensor's principal value of largest size. A coupling is the size of eQVzz/h, for the isotope's tabulated quadrupole moment Q (Stone, IAEA, INDC(NDS)-0833, 2021).", "We haven't compared a gradient at Ac with measurement, so the known error doesn't cover it.", "The values leave out spin–orbit coupling.", "The remaining notes are on the crystal's structure and ground state.", "The gap in r²SCAN+rVV10 is typically 20 to 30% too narrow, by our tests."], "caution": "Some of these results are doubtful; see the notes after them.", "values": {"sites": {"Ac": {"Vzz_1e21_V_per_m2": 8.55, "asymmetry": 0.48}, "S": {"Vzz_1e21_V_per_m2": 0.47, "asymmetry": 0.86, "isotope": "33S", "quadrupole_coupling_size_MHz": 0.791, "highest_NQR_line_MHz": 0.441}, "Cl": {"Vzz_1e21_V_per_m2": -3.31, "asymmetry": 0.85, "Vzz_axis": "at 88° to its shortest bond (to Ac)", "isotope": "35Cl", "quadrupole_coupling_size_MHz": 6.55, "highest_NQR_line_MHz": 3.64}}}, "structure": {"cell": {"a": 7.297, "b": 7.153, "c": 7.351, "beta": 101.17}, "sites": [["Ac", "4e", 0.1967, 0.0352, 0.2896], ["S", "4e", 0.0461, 0.7511, 0.0106], ["Cl", "4e", 0.4587, 0.2133, 0.6219]], "relaxed_in": "r²SCAN+rVV10", "starting_structure": "a guess, made by putting other elements into another crystal's structure, and relaxing or resizing it with learned potentials"}, "ground_state": {"method": "r²SCAN+rVV10", "program": "dft", "energy_above_hull_meV_per_atom": 21, "magnetic_order": "none"}, "notes_on_the_results": {"notes": ["By Löwdin's projections, Cl's p orbital along the axis of Vzz holds 1.85 electrons, and the two across it 1.78 each on average. These counts move charge from anions to cations, so they compare only between sites with like neighbours, and to about 0.03 electron. In our tests an imbalance of under 0.2 electron followed the gradient poorly.", "Where the asymmetry is near 1, Vzz's sign and axis say little.", "The remaining notes are on the crystal's structure and ground state.", "Started from a learned potential's guess instead, DFT relaxes the crystal into another form, with space group P4/nmm and 29.52 Å³ per atom, which is 8 meV per atom lower.", "Another structure of this formula, one from our own calculations in space group R-3m, lies 21 meV per atom below the crystal."]}, "run_times": {"this_property": ["r²SCAN+rVV10 single point with electric field gradients (12 atoms, 96 k-points): 15 s on 16 vCPUs (Intel Xeon).", "r²SCAN+rVV10 single point (12 atoms, 96 k-points): 14 s on 16 vCPUs (AMD EPYC).", "Together these used 7.7 vCPU-minutes."]}}